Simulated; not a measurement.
{"formula": "Fe3Pt", "space_group": "R-3m", "property": "magnetic ground state among collinear orders", "method": {"name": "r²SCAN", "program": "dft", "known_error": "On metals of V to Ni other than oxides and halides in our tests, it told rightly whether a magnet has a net moment or is an antiferromagnet in 82 of 96, made strong magnets' net moments 14% too large on average, and gave moments to 13 of 22 that have no magnetic order. Its competing phases and elements may have used any of our builds. Put on one zero, their energies agreed within 0.13 meV per atom in nine of ten, but about one magnetic run in fifty ended in another state."}, "notes": ["The moments are spins alone, and a site's is that within a sphere whose radius is about 0.4 of its atom's shortest bond.", "The values with spin–orbit coupling rest on a further run, with no atom moved and the spins started along c. All the others leave it out.", "Moments that are too large can reverse the polarisation's sign, as they do in iron.", "r²SCAN puts the magnetic metals Cr, Fe and Co too low in energy beside many of their compounds, so one that has been made can seem unstable, most of all where that element is among its competing phases.", "In our tests r²SCAN made most magnetic metals' net moments too large, a few by over half. A weak moment can be several times too large, and even a large one may not be real."], "caution": "Some of these results are doubtful; see the notes after them.", "structure": {"cell": {"a": 8.319, "c": 2.617}, "sites": [["Fe", "9d", 0.5, 0, 0.5], ["Pt", "3b", 0, 0, 0.5]], "relaxed_in": "r²SCAN", "starting_structure": "a calculated one from the Alexandria database"}, "values": {"magnetic_order": "ferromagnetic", "kind_of_order_is_decided_in_this_method": true, "net_moment_μB_per_formula_unit": 9.17, "magnetisation_T": 2.04, "site_moments_μB": {"Fe": 3.03, "Pt": 0.48}, "spin_polarisation_at_fermi_level_percent": -45, "with_spin_orbit": {"sizes_of_spin_moments_μB": {"Fe": 3.02, "Pt": 0.47}, "net_spin_moment_μB_per_formula_unit": 9.14}, "without_it_on_the_same_k_points": {"sizes_of_spin_moments_μB": {"Fe": 3.02, "Pt": 0.47}, "net_spin_moment_μB_per_formula_unit": 9.14}, "list_of_orders": [{"order": "parallel spins", "energy_meV_per_magnetic_atom": 0}, {"order": "spins opposed in 1/6 of the Fe–Fe pairs at 2.55 Å, half at 2.62 Å and 1/3 at 4.16 Å", "energy_meV_per_magnetic_atom": 180}, {"order": "spins opposed in 1/3 of the Fe–Fe pairs at 2.55 Å, none at 2.62 Å and 2/3 at 4.16 Å", "energy_meV_per_magnetic_atom": 184}, {"order": "spins opposed in 2/3 of the Fe–Fe pairs at 2.55 Å, none at 2.62 Å and 1/3 at 4.16 Å", "energy_meV_per_magnetic_atom": 281}, {"order": "spins opposed in all of the Fe–Fe pairs at 2.55 Å, all at 2.62 Å and none at 4.16 Å", "energy_meV_per_magnetic_atom": 556}]}, "measured": ["Measured on Fe3Pt (Cu3Au type, Pm-3m): ordered moment 2.7 μB (for Fe, 4.2 K, atomically ordered).", "Measured on Fe3Pt (Cu3Au type, Pm-3m): ordered moment 0.5 μB (for Pt, 4.2 K, atomically ordered).", "Measured on Fe3Pt (Pm-3m): ordered moment 2.7 μB (for Fe).", "Measured on Fe3Pt (ordered fcc, Pm-3m): ordered moment 0.5 μB (for Pt).", "Measured on Fe3Pt (ordered fcc, Pm-3m): ordered moment 2.7 μB (for Fe).", "Measured on Fe0.75Pt0.25 (Pm-3m): saturation moment per atom 2.15 μB.", "Measured on Fe3Pt (Cu3Au type, Pm-3m): saturation moment per atom 2.24 μB (0 K, ordered state).", "Measured on Fe3Pt (Cu3Au (L1_2) type, ordered, Pm-3m): saturation moment per atom 2.2 μB (extrapolated to 0 K, magnetization)."], "ground_state": {"method": "r²SCAN", "program": "dft", "energy_above_hull_meV_per_atom": 60}, "notes_on_the_results": {"notes": ["By their coarse meshes of k-points, the list's energies can be several meV off.", "The polarisation is averaged over about 0.1 eV, and is negative since it favours the minority spin.", "The crystal lies 60 meV per atom above another structure of this formula, one from Alexandria in space group Pm-3n.", "Another structure of this formula, a measured one (COD 1523353) in space group Pm-3m, lies 8 meV per atom below the crystal.", "This is the lowest state found from 11 collinear starts. The list's distances and energies, per Fe, are from rougher runs with fewer k-points, on the structure relaxed from parallel spins. With the two compared states relaxed and with the full k-points, the best other state (spins opposed in 1/3 of the pairs at 2.55 Å, none at 2.62 Å and 2/3 at 4.16 Å) lies 171 meV per Fe higher. The list leaves out further states, from +286 up."]}}